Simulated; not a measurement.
{"formula": "Ba5Fe3W2O15", "space_group": "C2/m", "property": "Bader charges", "method": {"name": "r²SCAN+U (U = 2.5 eV on Fe and 3 eV on W), with Bader's analysis of the density", "program": "our DFT code", "known_error": "In our tests on over 100 crystals, our DFT code's and VASP's mean charges of an element differed by 0.01 e in the median, and by about 0.3 e at most, in perchlorates, where our DFT code's match a calculation with all the electrons."}, "notes": ["Sites are numbered by element in the order of the structure's list, and are given only where an element's atoms differ by 0.05 e or more.", "A Bader charge is not an oxidation state: in a salt it's usually smaller, and in an alloy it also counts how the atoms share the space.", "Our own script averages the atoms' charges, and gives any maximum of the density on a bond between two like atoms of a non-metal or metalloid to those atoms.", "The values leave out spin–orbit coupling.", "The remaining notes are on the crystal's structure and ground state.", "In our tests on oxides, the gap in r²SCAN with a U missed measured ones by 0.5 eV on average, and was about as often too wide as too narrow.", "r²SCAN+U can choose the wrong magnetic order, or give one to a crystal that really has none.", "With a U, an order of the d orbitals can distort a crystal far more than it really does."], "caution": "The crystal's structure or ground state is in some doubt; see the notes after the results.", "structure": {"cell": {"a": 18.035, "b": 8.144, "c": 12.73, "beta": 134.4}, "sites": [["Ba", "4g", 0, 0.2494, 0], ["Ba", "8j", 0.0963, 0.243, 0.7916], ["Ba", "8j", 0.194, 0.2431, 0.5942], ["Fe", "2c", 0, 0, 0.5], ["Fe", "2d", 0, 0.5, 0.5], ["Fe", "4i", 0.0993, 0, 0.3025], ["Fe", "4i", 0.2964, 0, 0.8964], ["W", "4i", 0.2014, 0, 0.1025], ["W", "4i", 0.4015, 0, 0.703], ["O", "4h", 0, 0.2584, 0.5], ["O", "4i", 0.0499, 0, 0.4009], ["O", "4i", 0.0621, 0, 0.9173], ["O", "4i", 0.1552, 0, 0.1989], ["O", "4i", 0.156, 0, 0.7081], ["O", "4i", 0.2519, 0, 0.0085], ["O", "4i", 0.2628, 0, 0.5169], ["O", "4i", 0.3445, 0, 0.2936], ["O", "4i", 0.3551, 0, 0.8038], ["O", "4i", 0.4507, 0, 0.6089], ["O", "4i", 0.4531, 0, 0.1037], ["O", "8j", 0.0982, 0.266, 0.2933], ["O", "8j", 0.2012, 0.2389, 0.1006]], "relaxed_in": "r²SCAN+U (U = 2.5 eV on Fe and 3 eV on W)", "starting_structure": "a calculated one from the Materials Project"}, "values": {"mean_charges_e": {"Ba": 1.59, "Fe": 1.77, "W": 3.14, "O": -1.3}, "charges_of_unlike_sites_e": {"Fe1": 1.87, "Fe2": 1.91, "Fe3": 1.5, "Fe4": 1.92, "O1": -1.34, "O2": -1.37, "O3": -1.28, "O4": -1.29, "O5": -1.31, "O6": -1.3, "O7": -1.28, "O8": -1.3, "O9": -1.31, "O10": -1.3, "O11": -1.32, "O12": -1.29, "O13": -1.3}, "mean_basin_volumes_Å3": {"Ba": 21.0, "Fe": 8.3, "W": 8.4, "O": 12.5}}, "ground_state": {"method": "r²SCAN+U", "program": "our DFT code", "energy_above_hull_meV_per_atom": 7, "magnetic_order": "ferrimagnetic"}, "notes_on_the_results": {"notes": ["The remaining notes are on the crystal's structure and ground state.", "The crystal's relaxation began in space group I4/m with 50 atoms in the primitive cell, and didn't keep that symmetry."]}, "run_times": {"this_property": ["Our DFT code, r²SCAN+U single point with Bader charges (50 atoms, 60 k-points, spin-polarised): 4.5 min on 16 vCPUs (Intel Xeon)."]}}